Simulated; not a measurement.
{"formula": "WF5", "space_group": "C2/c", "property": "magnetic ground state among collinear orders", "method": {"name": "r²SCAN+U+rVV10 (U = 3 eV on W)", "program": "dft", "known_error": "On oxides and halides with a U in our tests, it told rightly whether a magnet has a net moment or is an antiferromagnet in 158 of 184, missed measured ordered moments by 0.3 μB on average, and gave an order to 10 of 11 that really have none. Its competing phases and elements may have used any of our builds. Put on one zero, their energies agreed within 0.13 meV per atom in nine of ten, but about one magnetic run in fifty ended in another state."}, "notes": ["The moments are spins alone, and a site's is that within a sphere whose radius is about 0.4 of its atom's shortest bond. That holds only a third to three quarters of a 4d or 5d ion's spin.", "A label such as F2 counts that element's sites, in the structure's order.", "The values with spin–orbit coupling rest on a further run, with no atom moved and the spins started along c. All the others leave it out.", "The magnetic orders were compared without spin–orbit coupling, which is strong on W, and can change which is lowest.", "A U can give moments to a compound with one d electron that really has none, as it does the metal SrVO₃, and VO₂, whose ions really pair."], "caution": "Some of these results are doubtful; see the notes after them.", "values": {"magnetic_order": "ferromagnetic", "kind_of_order_is_decided_in_this_method": false, "net_moment_μB_per_formula_unit": 1.0, "magnetisation_T": 0.15, "site_moments_μB": {"W": 0.42, "F2": 0.03}, "with_spin_orbit": {"sizes_of_spin_moments_μB": {"W": 0.41}, "net_spin_moment_μB_per_formula_unit": 0.97}, "without_it_on_the_same_k_points": {"sizes_of_spin_moments_μB": {"W": 0.42}, "net_spin_moment_μB_per_formula_unit": 1.0}, "list_of_orders": [{"order": "spins opposed in none of the W–W pairs at 3.77 Å, all at 4.77 Å, half at 5.32 Å and half at 5.35 Å", "energy_meV_per_magnetic_atom": -0.3}, {"order": "parallel spins", "energy_meV_per_magnetic_atom": 0}, {"order": "spins opposed in none of the W–W pairs at 3.77 Å, none at 4.77 Å, all at 5.32 Å and all at 5.35 Å", "energy_meV_per_magnetic_atom": 0.1}, {"order": "spins opposed in half of the W–W pairs at 3.77 Å, none at 4.77 Å, half at 5.32 Å and none at 5.35 Å", "energy_meV_per_magnetic_atom": 0.9}, {"order": "spins opposed in all of the W–W pairs at 3.77 Å, all at 4.77 Å, half at 5.32 Å and half at 5.35 Å", "energy_meV_per_magnetic_atom": 1.9}]}, "structure": {"cell": {"a": 9.582, "b": 4.77, "c": 7.531, "beta": 113.71}, "sites": [["W", "4a", 0, 0, 0], ["F", "4e", 0, 0.1538, 0.25], ["F", "8f", 0.0956, 0.3183, 0.9558], ["F", "8f", 0.1934, 0.1394, 0.6391]], "relaxed_in": "r²SCAN+U+rVV10 (U = 3 eV on W)", "starting_structure": "a calculated one from the Materials Project"}, "ground_state": {"method": "r²SCAN+U+rVV10", "program": "dft", "energy_above_hull_meV_per_atom": 56}, "notes_on_the_results": {"notes": ["By their coarse meshes of k-points, the list's energies can be several meV off.", "The crystal's relaxation moved far from the starting structure.", "Another structure of this formula, one built by analogy with a form of MoF₅, in space group C2/m, lies 53 meV per atom below the crystal.", "The magnetic order is undecided, since the lowest states are too close to rank with confidence. One of them has opposed spins and no net moment, and the values are for another.", "No state is clearly lower than this one, of those found from 14 collinear starts. The list's distances and energies, per W, are from rougher runs with fewer k-points, on the structure relaxed from parallel spins. With the full k-points, and relaxed only where that promised a gain, the best other state lies 0.3 meV per W lower. That is so slight that parallel spins are shown by convention. The gap depends on the order: in r²SCAN+U+rVV10 and on the same k-points, another state, with opposed spins and no net moment, has a gap that is 0.06 eV wider. In the rougher runs, an opposed order at +1.9 meV per W has a gap in r²SCAN+U+rVV10 that is 0.28 eV wider than parallel spins'. The list leaves out further states, from +1.0 up.", "The electrons with a U may settle in several states, and this is the lowest that a search found in this cell.", "The gap in r²SCAN+U+rVV10 may be too narrow, but a U on Mo or W can also open a gap in a crystal that is really a metal."]}}